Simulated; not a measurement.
{"formula": "K3AgMn2Br9", "space_group": "P-3m1", "property": "relaxed structure and formation energy", "method": {"name": "r²SCAN+U+rVV10 (U = 1.7 eV on Mn)", "program": "dft", "known_error": "On oxides and halides with a U in our tests, it missed measured formation enthalpies by 0.03 eV per atom and volumes by 2% on average. Its competing phases and elements may have used any of our builds. Put on one zero, their energies agreed within 0.13 meV per atom in nine of ten, but about one magnetic run in fifty ended in another state."}, "notes": ["A learned potential took the relaxation's first steps, and DFT finished it. No distortion of lower symmetry was looked for, except any that an order of spins or orbitals brings, so the crystal may be unstable against one.", "The hull is built from a list of measured and predicted phases of these elements, in the same method. Most of those were relaxed by a learned potential and then loosely by DFT, which in a few left the potential's cell as it was.", "The energies of the metals with a U, and of O₂, F₂ and Cl₂, each have a shift that is fitted to measured formation enthalpies.", "The states at the Fermi level are averaged over about 0.1 eV.", "A label such as K1 counts that element's sites, in the structure's order.", "The formation energy is relative to bcc K, fcc Ag, Mn's fitted energy and solid Br₂.", "Our list of phases has no other structure of this formula, so none was compared.", "r²SCAN+U+rVV10 can choose the wrong magnetic order, or give one to a crystal that really has none."], "caution": "Some of these results are doubtful; see the notes after them.", "values": {"formation_energy_eV_per_atom": -1.337, "energy_above_hull_meV_per_atom": 48, "band_gap_eV": 0.0, "states_at_fermi_level_per_eV_per_atom": 0.13, "unenhanced_sommerfeld_coefficient_mJ_per_K2_per_mol_of_atoms": 0.3, "density_g_per_cm3": 3.93, "volume_Å3_per_atom": 29.68, "magnetic_order": "ferromagnetic", "kind_of_order_is_decided_in_this_method": true, "net_moment_μB_per_formula_unit": 9.0, "dimensions_of_bonding": 3, "is_polar": false, "nearest_neighbours_Å": {"Mn–Br": 2.58, "Ag–Br": 2.71, "K–Br": 3.7}, "neighbours": {"K1": "12 Br (6 at 3.73 and 6 at 3.74 Å) [KBr₁₂ cuboctahedron]", "K2": "12 Br (3 at 3.70, 6 at 3.74 and 3 at 3.82 Å) [KBr₁₂ cuboctahedron]", "Ag": "6 Br at 2.71 Å [AgBr₆ octahedron]", "Mn": "6 Br (3 at 2.58 and 3 at 2.65 Å) [MnBr₆ octahedron]", "Br1": "2 Mn at 2.65 Å (180° apart) and 4 K (2 at 3.74 and 2 at 3.82 Å)", "Br2": "1 Mn at 2.58 Å, 1 Ag at 2.71 Å (Mn–Br–Ag 179°) and 4 K (1 at 3.70, 1 at 3.73 and 2 at 3.74 Å)"}, "lowest_mixture_of_other_formulas": [{"formula": "KMnBr3", "space_group": "Pnma", "share_of_atoms": 0.667, "formation_energy_eV_per_atom": -1.572, "structure_is_from": "the Materials Project"}, {"formula": "KAgBr3", "space_group": "Pnma", "share_of_atoms": 0.333, "formation_energy_eV_per_atom": -1.013, "structure_is_from": "Alexandria"}], "energy_above_that_mixture_meV_per_atom": 48}, "structure": {"cell": {"a": 7.483, "c": 9.182}, "sites": [["K", "1a", 0, 0, 0], ["K", "2d", "1/3", "2/3", 0.3426], ["Ag", "1b", 0, 0, 0.5], ["Mn", "2d", "1/3", "2/3", 0.8327], ["Br", "3e", 0.5, 0, 0], ["Br", "6i", 0.1697, 0.8303, 0.6725]], "relaxed_in": "r²SCAN+U+rVV10 (U = 1.7 eV on Mn)", "before_relaxation": {"source": "a calculated one from the Alexandria database", "space_group": "P-3m1", "cell": {"a": 7.555, "c": 9.32}, "sites": [["K", "1a", 0, 0, 0], ["K", "2d", "1/3", "2/3", 0.3401], ["Ag", "1b", 0, 0, 0.5], ["Mn", "2d", "1/3", "2/3", 0.8325], ["Br", "3e", 0.5, 0, 0], ["Br", "6i", 0.1714, 0.8286, 0.6781]]}}, "notes_on_the_results": {"notes": ["Through its 6 Br, Ag shares corners with 6 Mn. Through its 6 Br, Mn shares corners with 3 Ag and 3 Mn (Mn–Br–Mn 180°). That count leaves out K.", "The Mn ions lie on a symmetry axis and, by a rough count from the net moment, may have their d level partly filled, and no run started from a Jahn–Teller distortion that alternates from ion to ion. So r²SCAN+U+rVV10 could have missed a gap that needs such a distortion, or an order of the orbitals or charges.", "Occupations of the d shells' natural orbitals, out of 1 for each spin, with U = 1.7 eV on Mn: Mn, majority 1.00 × 3, 0.96 × 2 and minority 0.12 × 2, 0.03 × 3.", "The electrons with a U may settle in several states, and this is the lowest that a search found in this cell.", "Its Fermi level lies about 0.6 eV below a gap of about 1.8 eV, with 1 hole between them for every 15 atoms.", "The crystal comes out as a metal with its U, which suits insulators: a U favours moments, and an order of charges or orbitals that would open a gap can be missed."]}, "run_times": {"relaxation_and_ground_state": ["The learned potential PET-OMat, first guess at the structure, which DFT may not use (15 atoms): 8 s on 4 vCPUs (AMD EPYC).", "r²SCAN+U+rVV10 single point, 4 runs (15 atoms, 18 k-points, spin-polarised): from 14 s (light settings) to 24 s on 4 vCPUs, summing to 71 s.", "r²SCAN+U+rVV10 single point, 11 runs (spin-polarised, light settings): from 10 s (15 atoms, 4×4×4 k-mesh) to 44 s (60 atoms, 16 k-points) on 16 vCPUs, summing to 4.4 min.", "r²SCAN+U+rVV10 search for the lowest filling of the orbitals, 2 runs (15 atoms, 9 k-points, spin-polarised, light settings): 23 to 28 s each on 4 vCPUs (AMD EPYC).", "r²SCAN+U+rVV10 relaxation, 6 runs (spin-polarised): from 21 s (15 atoms, 288 k-points, 2 steps) to 90 s (30 atoms, 50 k-points, 5 steps) on 16 vCPUs, summing to 4.6 min.", "r²SCAN+U+rVV10 single point with band energies, 3 runs (15 atoms, 288 k-points, spin-polarised): from 28 s (bands at 12 k-points) to 1.9 min (bands at 84 k-points) on 16 vCPUs (Intel Xeon), summing to 2.8 min.", "Together these used 3.3 vCPU-hours."]}}